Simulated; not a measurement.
{"step": "Ir(cod)(Cp)* → Ir(cyclo[CCH2CH2CHCHCH2CH2CH])(Cp)* + H*", "covered_by": "H*, 10 in the cell, or 5.5 a nm²", "abbreviations": {"cod": "1,5-cyclooctadiene, C8H12", "Cp": "cyclopentadienyl, C5H5"}, "face": "Ir(211)", "about": "Part of a network of reactions for the thermal atomic layer deposition of Ir on itself. The slab was cut from the crystal at rev-vdW-DF2's lattice (a = 3.859 Å), and is 8.5 Å thick, with its lowest 50% of atoms held. It has (111) terraces three atoms wide, between (100) steps. In rev-vdW-DF2's tests of this slab with Cl, CO and an adatom, a finer k-mesh than the energies' moved an energy of adsorption by up to 0.008 eV (0.4%), a wider cell (where the site was the same) by 0.009 eV (0.5%), and more held layers by 0.02 eV (1.2%), where the percentages are of those energies' mean size.", "method": "Plane-wave PAW DFT in our DFT code. rev-vdW-DF2 made the structures and vibrations, from starts that learned potentials proposed, and r²SCAN+rVV10, optB88-vdW and RPBE are single points on those structures. optB88-vdW is close kin to rev-vdW-DF2, so their agreement shows little. RPBE has no dispersion, so it binds large fragments too weakly, to the slab and to each other. A star marks what is adsorbed. Energies are electronic, with no zero-point energy unless they say so. PET-MAD ran with D3 dispersion. The slab is Ir120, with its lowest 60 atoms held, in a cell of 1.82 nm² by 27.5 Å, with a dipole correction. Its k-mesh is 2×2 shifted for structures and 2×2 shifted for energies, which are extrapolated from a Gaussian smearing of 0.2 eV. Each energy had a search for lower electronic states. rev-vdW-DF2's also tested for a magnet, and the other methods have spin only where it found one. In a bond or a structure the slab's atoms are marked (s) and the layer's (l), and z is from the slab's highest atom under the layer alone. Atoms count as bonded within 1.22 times the sum of their covalent radii plus 0.1 Å, and hollows of different stacking aren't told apart. Wavenumbers are with the slab held still, so by the reduced mass the stretch of a bond to one of its atoms is too low, by up to about half where that atom is much the lighter. The layer is held still too, so the stretch of a heavy atom's bond to one of its light atoms can be several times too low. The layer's copies are spectators, and whatever the equation names is added to them. Every structure has that same count, which stay whole on the slab but are arranged anew, and its energy is taken against the layer alone, as its own search arranged it, which needn't be the lowest way. What is added can squeeze the spectators into the rest of a small cell, which can cost more than on a wide face at this coverage. Only a metal atom that is added, bare or in a complex, may bond to spectators, and not if one of its ligands is their like. Any other bond to one counts as another species, and so as another step. Whether such a layer would form, or last at a process's temperature, isn't tested here. Each reactant and product is at its lowest found, in a cell of its own with the whole layer. But Ir(cod)(Cp)* was sought by landing the free molecule, so a lower form may lie behind a barrier. A path may pass through such a form, and the values still count from the given one.", "the_layer_alone_in_rev-vdW-DF2": {"copies_by_their_bonds": {"H to 2 Ir": 10}}, "search": "The learned potential PET-MAD began 18 scans and 40 guesses with the bonds half made, tried tops in 64 further arrangements of the spectators, and refined the lowest. A further search put DFT's top on the clean face among the spectators. Another search began from a low pose of Ir(cod)(Cp)* that DFT had relaxed, and DFT also tried pulling that apart. DFT tried only the lowest few paths, and a lower one may exist. Moves between sites, of the spectators too, are taken to be faster than the step.", "known_errors": ["Against 15 barriers of small molecules on Ru, Rh, Ir and NiAl, derived from measurements (three are those of functionals that match molecular beams, one of them RPBE), the mean absolute error was 0.41 eV (46% of the mean size) in rev-vdW-DF2, 0.50 (55%) in r²SCAN+rVV10, 0.35 (39%) in optB88-vdW and 0.16 (18%) in RPBE. On average rev-vdW-DF2 put the 7 from the gas 0.56 eV (77%) too low, the 5 splittings on the surface 0.29 eV (31%) too low and the 3 recombinations 0.28 eV (22%) too high. In rev-vdW-DF2, 29 differences between them of over 0.2 eV (0.87 on average) were 58% off, and 86% had the right sign. So rev-vdW-DF2 missed our pass mark (0.2 eV and 25%, with differences under 50% off and 85% right in sign). RPBE met it. Trends between faces are barely tested. No measured case had a halogen, a precursor or a large ligand, or was on Mo or a silicide.", "In all 26 whole reactions that were checked against tabulated enthalpies (of metal halides, carbonyls and RuO₄), all four methods put the way from the gaseous precursor to the film too far uphill, by a mean 1.6 to 1.9 eV a molecule (47% to 57% of the mean size). Their spread doesn't show this error, and how it's shared among the steps is unknown.", "That check is of clean faces. Among spectators only two values were checked, water's binding among O on Ru and CO's barrier to burning among O on Rh (with 0.44 of a layer, against the measured 0.5), and the mean absolute error was 0.18 eV (20% of the mean size) in rev-vdW-DF2, 0.33 (37%) in r²SCAN+rVV10, 0.18 (21%) in optB88-vdW and 0.27 (30%) in RPBE. These are too few for a pass.", "A lower arrangement may exist. A fragment that is no step's reactant has seldom had such a start.", "Of 161 random states and tops on covered faces, a search twice as long from another seed found one lower by over 0.1 eV for 29 (18%), by 1.12 eV at most, and only a higher one for 25. It found one for 1 of the 2 that had none.", "In 14 random cases with no spin in the narrower cells, VASP's r²SCAN+rVV10 gave the saddles' heights over their two ends within 0.008 eV of this program's on average (1.0% of their mean size), and 0.04 eV at worst."], "outcome": "The top is a saddle that was converged on DFT's forces, with a negative curvature along its mode. DFT relaxations from its two sides gave the structures before and after it. Those could stop at 0.05 eV/Å, so either may be a shelf and no true minimum.", "top_above_the_reactants_eV": {"clean": {"rev-vdW-DF2": 0.23, "r²SCAN+rVV10": 0.24, "optB88-vdW": 0.28, "RPBE": -0.07}}, "top_above_the_free_molecule_eV": {"clean": {"rev-vdW-DF2": -4.01, "r²SCAN+rVV10": -4.7, "optB88-vdW": -3.77, "RPBE": -0.93}}, "entrance": "PET-MAD pressed the molecule through the layer onto the slab and lifted it off in several ways, and DFT relaxed only the highest point of the lowest one or two, with the height of its centre held and springs that keep its bonds from stretching far, which can raise it. A point whose layer then moved by over 0.8 Å is passed over, so the easiest way in may be lower. So no clear barrier over the gas was seen, but the potential may hide one further in. In rev-vdW-DF2 it takes 1.6 eV/Å to hold it there, so it's on a steep slope, and the top lies elsewhere. The layer moved by up to 0.3 Å in that relaxation, so a point further in may lie higher.", "rates": {"about": "By transition-state theory, at kT/h over the highest in free energy of the top and the two sides, with no tunnelling, diffusion or count of equivalent paths. Where two fragments meet, a constant is per site, and is to be multiplied by both coverages. The adsorbate's atoms vibrate harmonically on a rigid slab, with imaginary modes and those under 50 cm⁻¹ raised to that, which understates the entropy of what is loosely bound. They leave out the layer's own vibrations and the entropy of its arrangements. The products apart have no energy here, so no rise to them is counted.", "°C": [200, 300, 400], "from_the_gas": {"about": "Of an ideal gas that is trapped at every collision, and then either leaves or takes this step, on 15 sites a nm². It assumes a free way to where the path begins, which may be a ready hole in the layer, so the real chance may be orders of magnitude lower.", "collisions_per_site_and_s_at_10_Pa": [4200.0, 3800.0, 3500.0], "log10_chance_per_collision_if_the_way_in_is_free": {"rev-vdW-DF2": [0.0, 0.0, 0.0], "r²SCAN+rVV10": [0.0, 0.0, 0.0], "optB88-vdW": [0.0, 0.0, 0.0], "RPBE": [-17.0, -15.2, -13.8], "range": [17.0, 15.2, 13.8], "range_without_RPBE": [0.0, 0.0, 0.0]}}}, "in_rev-vdW-DF2": {"apart": {"Ir(cod)(Cp)*": "Ir to 2 Ir; C to 1 Ir (×4); Ir to a spectator's H", "H*": "H to 2 Ir"}, "along_the_path": {"before": {"eV_against_the_top_on_the_structures_mesh": -0.12, "parting_C2–H3_Å": 1.21, "bonded": "Ir to 3 Ir; C to 2 Ir; H to 1 Ir; C to 1 Ir (×2)"}, "top": {"eV_against_the_top_on_the_structures_mesh": 0.0, "parting_C2–H3_Å": 1.56, "bonded": "Ir to 3 Ir; C to 2 Ir; H to 1 Ir; C to 1 Ir (×2)"}, "after": {"eV_against_the_top_on_the_structures_mesh": -0.4, "parting_C2–H3_Å": 2.89, "bonded": "Ir to 3 Ir; C to 2 Ir; H to 2 Ir; C to 1 Ir (×2)"}}, "at_the_top": {"bonds_to_the_slab_Å": {"Ir1–Ir(s)": [2.61, 2.61, 2.85], "C2–Ir(s)": [2.08, 2.3], "H3–Ir(s)": [1.64], "C24–Ir(s)": [2.15], "C26–Ir(s)": [2.19]}, "own_bonds_Å": {"Ir1–C4": 2.19, "C2–C4": 1.49, "C4–C6": 1.53, "C6–C9": 1.54, "Ir1–C12": 2.19, "C9–C12": 1.52, "Ir1–C14": 2.21, "C12–C14": 1.42, "C14–C16": 1.51, "C2–C19": 1.52, "C16–C19": 1.55, "Ir1–C22": 2.25, "C22–C24": 1.51, "C24–C26": 1.52, "Ir1–C28": 2.29, "C26–C28": 1.47, "Ir1–C30": 2.2, "C22–C30": 1.45, "C28–C30": 1.42}, "bader_charge_e": 0.14, "bader_charges_e": {"Ir1": 0.39, "C2": -0.19, "C4": -0.08, "C6": 0.05, "C9": 0.05, "C12": -0.08, "C14": -0.07, "C16": 0.04, "C19": 0.04, "C22": -0.08, "C24": -0.08, "C26": -0.1, "C28": -0.08, "C30": -0.09}, "work_function_eV": {"the_layer_alone": 5.71, "with_it": 4.37}, "wavenumbers_cm-1": "663i 54 84 95 118 133 151 161 175 193 210 236 247 283 306 313 315 335 384 410 450 485 542 569 575 591 645 666 691 743 763 782 793 817 840 851 864 866 885 888 897 915 936 949 972 981 988 998 1010 1019 1037 1048 1054 1080 1125 1164 1175 1182 1195 1200 1219 1224 1258 1269 1284 1305 1322 1324 1338 1352 1381 1397 1426 1432 1442 1456 1984 2847 2885 2895 2905 2925 2938 2944 2951 2960 2978 2982 3022 3038 3087 3102 3128", "to_the_nearest_spectators_Å": ["H3–H(l) 2.02", "H27–H(l) 2.08", "H15–H(l) 2.41"]}}, "notes": ["The two faces' tops are bound in unlike ways, so their difference includes a change of path.", "Where a top lies below the reactants or the products, the barrier is only the rise to the higher of those.", "In RPBE the reactant lies above the free molecule at this structure, so barriers and rates from that state mean little there."], "doubts": ["Some of these results are doubtful; see the notes after them."], "notes_on_the_results": {"doubts": ["Ir(cod)(Cp)* has a ring that lies on the surface, and holds its Ir by only one carbon, so it's well on the way to splitting.", "Ir(cod)(Cp)* on the clean face has a ring that lies on the slab, and holds its Ir by only one carbon, so it's well on the way to splitting."]}, "run_times": ["a search for a fragment's layers with the learned potential PET-MAD (163 atoms): 3,599 s on 16 vCPUs (AMD EPYC).", "anneals by molecular dynamics, and relaxations with a learned potential, and not DFT (130 atoms): 64 s on one shared H100.", "relaxations with a learned potential, and not DFT (130 atoms): 1 s on one shared H100.", "rev-vdW-DF2 relaxation of a slab in our DFT code, 4 runs (130 atoms): 131 to 173 s each on 16 vCPUs (AMD EPYC).", "rev-vdW-DF2 single point on a slab in our DFT code, with a search for lower electronic states, 4 runs (130 to 161 atoms): 123 to 912 s each on 16 vCPUs (AMD EPYC, Intel Xeon).", "a search for a fragment's poses with the learned potential PET-MAD (151 atoms): 768 s on 16 vCPUs (AMD EPYC).", "a search for a step's saddles with the learned potential PET-MAD, 4 runs (151 to 161 atoms): 740 to 3,717 s each on 16 vCPUs (AMD EPYC, Intel Xeon).", "a search for a fragment's poses among spectators with the learned potential PET-MAD (161 atoms): 1,756 s on 16 vCPUs (Intel Xeon).", "rev-vdW-DF2 search for a saddle and its ends in our DFT code, with the learned potential PET-MAD choosing the steps, 4 runs (161 atoms): 2,898 to 4,483 s each on 16 vCPUs (AMD EPYC, Intel Xeon).", "r²SCAN+rVV10 single point on a slab in our DFT code, with a search for lower electronic states, 2 runs (130 to 161 atoms): 235 to 449 s each on 16 vCPUs (AMD EPYC, Intel Xeon).", "optB88-vdW single point on a slab in our DFT code, with a search for lower electronic states, 2 runs (130 to 161 atoms): 80 to 140 s each on 16 vCPUs (AMD EPYC, Intel Xeon).", "RPBE single point on a slab in our DFT code, with a search for lower electronic states, 2 runs (130 to 161 atoms): 65 to 214 s each on 16 vCPUs (AMD EPYC, Intel Xeon).", "rev-vdW-DF2 force constants of an adsorbate by finite differences in our DFT code, 6 runs (161 atoms): 1,256 to 3,806 s each on 16 vCPUs (AMD EPYC, Intel Xeon)."]}